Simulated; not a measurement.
{"formula": "RbPdF5", "space_group": "Imma", "property": "relaxed structure and formation energy", "method": {"name": "r²SCAN", "program": "dft", "known_error": "On oxides and halides in our tests, it missed measured formation enthalpies by 0.07 eV per atom and volumes by 1% on average. Its competing phases and elements may have used any of our builds. Put on one zero, their energies agreed within 0.13 meV per atom in nine of ten, but about one magnetic run in fifty ended in another state."}, "notes": ["A learned potential took the relaxation's first steps, and DFT finished it. No distortion of lower symmetry was looked for, except any that an order of spins or orbitals brings, so the crystal may be unstable against one.", "The hull is built from a list of measured and predicted phases of these elements, in the same method. Most of those were relaxed by a learned potential and then loosely by DFT, which in a few left the potential's cell as it was.", "In our tests the cohesive energies of 22 transition metals missed by 0.4 eV per atom on average, and a compound carries its elements' errors in proportion.", "A label such as F1 counts that element's sites, in the structure's order.", "The formation energy is relative to bcc Rb, fcc Pd (ferromagnetic in r²SCAN, unlike the real metal; the moments lower that metal by about 10 meV per Pd atom) and F₂ molecules."], "caution": "Some of these results are doubtful; see the notes after them.", "structure": {"cell": {"a": 7.429, "b": 8.129, "c": 8.008}, "sites": [["Rb", "4e", 0, 0.25, 0.7216], ["Pd", "4c", 0.25, 0.25, 0.25], ["F", "4e", 0, 0.25, 0.3287], ["F", "8g", 0.25, 0.0158, 0.25], ["F", "8i", 0.1979, 0.25, 0.0174]], "relaxed_in": "r²SCAN", "before_relaxation": {"source": "a calculated one from the Alexandria database", "space_group": "Imma", "cell": {"a": 7.705, "b": 8.2, "c": 8.123}, "sites": [["Rb", "4e", 0, 0.25, 0.7235], ["Pd", "4c", 0.25, 0.25, 0.25], ["F", "4e", 0, 0.25, 0.3236], ["F", "8g", 0.25, 0.0134, 0.25], ["F", "8i", 0.2031, 0.25, 0.0157]]}}, "values": {"formation_energy_eV_per_atom": -1.955, "energy_above_hull_meV_per_atom": 68, "cohesive_energy_eV_per_atom": 3.28, "band_gap_eV": 0.46, "gap_is_direct": true, "least_direct_gap_eV": 0.46, "density_g_per_cm3": 3.94, "volume_Å3_per_atom": 17.27, "magnetic_order": "none", "dimensions_of_bonding": 3, "is_polar": false, "nearest_neighbours_Å": {"Pd–F": 1.9, "Rb–F": 2.79}, "neighbours": {"Rb": "9 F at 2.79 to 3.15 Å", "Pd": "6 F (4 at 1.90 and 2 at 1.96 Å) [PdF₆ octahedron, angles 83 to 97°]", "F1": "2 Pd at 1.96 Å (143° apart) and 1 Rb at 3.15 Å", "F2": "1 Pd at 1.90 Å and 2 Rb at 2.86 Å", "F3": "1 Pd at 1.90 Å and 2 Rb at 2.79 and 2.95 Å"}, "shortest_distances_of_other_pairs_Å": {"Pd–Pd": 3.71, "Rb–Rb": 3.74}, "lowest_mixture_of_other_formulas": [{"formula": "Rb2PdF6", "space_group": "P-3m1", "share_of_atoms": 0.643, "formation_energy_eV_per_atom": -2.342, "structure_is_by_analogy": true}, {"formula": "PdF4", "space_group": "I4_1md", "share_of_atoms": 0.357, "formation_energy_eV_per_atom": -1.362, "structure_is_from": "the Materials Project"}], "energy_above_that_mixture_meV_per_atom": 37}, "notes_on_the_results": {"notes": ["With a gap as narrow as this crystal's, r²SCAN can put the wrong valley lowest, as it does in Ge.", "Through its 6 F, Pd shares corners with 2 Pd (Pd–F–Pd 143°). That count leaves out Rb.", "The crystal lies 68 meV per atom above another structure of this formula, one built by analogy in space group P2_12_12_1. That structure has a formation energy of −2.023 eV per atom and 15.6 Å³ per atom, and is listed with 28 atoms in its primitive cell. On its own mesh of k-points, that structure's gap is 1.9 eV in r²SCAN.", "The relaxed crystal is itself among the listed phases, one from Alexandria.", "No moments survive from a start with parallel spins.", "The band gap is direct, at Γ.", "In r²SCAN, a gap as narrow as this crystal's is often half the real one, or less."]}, "run_times": {"relaxation_and_ground_state": ["The learned potential PET-MAD, first guess at the structure, which DFT may not use (14 atoms): 16 s on 4 vCPUs (AMD EPYC).", "r²SCAN single point, 3 runs (14 atoms): from 17 s (45 k-points, spin-polarised) to 26 s (6×6×6 k-mesh) on 4 vCPUs (Intel Xeon), summing to 64 s.", "r²SCAN relaxation (14 atoms, 72 k-points, 5 steps): 5 s on 16 vCPUs (AMD EPYC).", "r²SCAN single point with band energies (14 atoms, 108 k-points, bands at 107 k-points): 8 s on 16 vCPUs (Intel Xeon).", "r²SCAN single point with band energies (14 atoms, 108 k-points, bands at 4 k-points): 19 s on 4 vCPUs (Intel Xeon).", "Together these used 10 vCPU-minutes."]}}